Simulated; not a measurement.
{"material": "Pt(001) on ReO₃(110) (rhenium trioxide structure)", "family": "metal films on metallic oxides", "design": {"metal": "Pt(001)", "substrate": "ReO3(110)"}, "interface": "Pt(001) on ReO₃(110) (rhenium trioxide structure)", "metal_structure": "fcc", "model": "A clean film on a clean face, at 0 K. It is strained to a common cell with at least six of its atoms to a layer, and never to a smaller one or a multiple of that, even where the two lattices match, so it usually meets the face at many different sites. The work of adhesion is the work to part them, or twice the metal's surface energy if that is less. The contact angle follows from it by the Young–Dupré equation.", "method": "r²SCAN+rVV10 with PAW at 450 eV, in the DFT code. The learned potential PET-MAD searched for the face's reconstruction and the film's placing, and DFT relaxed the lowest that it found, with the ceramic's lower half held and the film's outer layers rigid. There is no dipole correction. The ceramic's surface energy is that of the lowest reconstruction that PET-MAD found in short searches of the face's smallest cell and of larger ones, by r²SCAN+rVV10, with its own PAW datasets and a smooth cutoff centred on 540 eV. It was relaxed on the slab's top, and the underside's share was taken off, so that the value is for a slab with it on both faces. A longer search might lower it. Each material's crystal, the ceramic's surface energy, the metal's and an insulator's band edges were calculated once beforehand, and aren't among this design's timed runs. The crystals and edges are from the DFT code, and a surface energy whose method isn't given above is from the DFT code.", "check_against_measurements": {"summary": "No measurement of wetting was found for these crystals, so the values are unchecked. On insulating oxides and halides, the same method's changes were 0.73 J/m² off, against 0.84 for predicting none.", "properties": {}}, "known_limit": "There is no Hubbard U, and no spin unless the metal is a magnet, so the oxide's metal ions at the cut face may be poorly described.", "warnings": ["This face is polar, so half of its outermost plane was moved to the slab's other side. A real one may be compensated otherwise."], "caution": "Some of these results are doubtful; see the notes after them.", "work_of_adhesion_J_per_m2": null, "work_to_part_J_per_m2": null, "work_to_part_before_sides_relax_J_per_m2": null, "work_to_part_by_PET_MAD_J_per_m2": null, "given_back_as_sides_relax_J_per_m2": null, "contact_angle_degrees": null, "metal_surface_energy_J_per_m2": 2.5, "ceramic_surface_energy_mean_of_both_faces_J_per_m2": 0.85, "first_layer_above_highest_ceramic_atom_angstrom": 1.5, "first_layer_to_nearest_ceramic_atom": {"Pt–O": {"least_angstrom": 2.0, "mean_angstrom": 2.58, "film_atoms": 8, "film_atoms_near_the_least": 5, "near_means_within_angstrom": 0.35}, "Pt–Re": {"least_angstrom": 2.57, "mean_angstrom": 3.72, "film_atoms": 8, "film_atoms_near_the_least": 1, "near_means_within_angstrom": 0.35}}, "in_the_top_angstrom_of_a_cell_of_the_bare_face": "1 O, for the reconstruction under the film", "area_angstrom2": 59.4, "film_principal_strains": [0.0106, -0.0472], "angle_as_laid_between_film_shortest_in_plane_bond_and_face_shortest_repeat_degrees": 0.0, "k_mesh": [5, 2, 1], "crystals": ["ReO₃ is indexed in Pm-3m, with a = 3.740 Å, as DFT relaxed it. It started from the Crystallography Open Database's entry 1010031, which PET-MAD relaxed first."], "structure_relaxed_by_PET_MAD": {"cell_angstrom": [[-5.29, 0.0, 0.0], [0.0, -11.221, 0.0], [0.0, 0.0, 29.809]], "elements": ["O", "O", "O", "Re", "Re", "Re", "O", "O", "O", "O", "O", "O", "O", "O", "O", "Re", "Re", "Re", "O", "O", "O", "O", "O", "O", "O", "O", "O", "Re", "Re", "Re", "O", "O", "O", "O", "O", "O", "O", "O", "O", "Re", "Re", "Re", "O", "O", "O", "O", "O", "O", "Pt", "Pt", "Pt", "Pt", "Pt", "Pt", "Pt", "Pt", "Pt", "Pt", "Pt", "Pt", "Pt", "Pt", "Pt", "Pt", "Pt", "Pt", "Pt", "Pt", "Pt", "Pt", "Pt", "Pt", "Pt", "Pt", "Pt", "Pt", "Pt", "Pt", "Pt", "Pt"], "positions_angstrom": [[-0.023, -7.48, 5.5], [-0.023, -3.739, 5.5], [-0.023, -11.22, 5.5], [-5.28, -7.484, 7.196], [-5.28, -3.743, 7.196], [-5.28, -0.003, 7.196], [-5.279, -5.611, 7.261], [-5.279, -1.871, 7.261], [-5.279, -9.351, 7.261], [-3.839, -7.48, 8.269], [-3.839, -3.74, 8.269], [-3.839, -11.221, 8.269], [-1.383, -7.48, 8.324], [-1.383, -3.74, 8.324], [-1.383, -11.221, 8.324], [-2.642, -7.48, 9.772], [-2.642, -3.74, 9.772], [-2.642, -11.221, 9.772], [-2.646, -5.61, 9.753], [-2.646, -1.87, 9.753], [-2.646, -9.35, 9.753], [-1.322, -7.481, 11.059], [-1.322, -3.74, 11.059], [-1.322, 0.0, 11.059], [-3.967, -7.481, 11.059], [-3.967, -3.74, 11.059], [-3.967, 0.0, 11.059], [0.007, -7.487, 12.358], [0.008, -3.738, 12.358], [-0.01, -0.002, 12.397], [-5.264, -5.613, 12.403], [-5.307, -1.875, 12.397], [-5.305, -9.351, 12.395], [-4.033, -7.533, 13.814], [-4.032, -3.694, 13.815], [-3.97, -11.224, 13.741], [-1.293, -7.465, 13.774], [-1.288, -3.77, 13.776], [-1.282, -11.22, 13.812], [-2.617, -7.482, 14.959], [-2.614, -3.745, 14.957], [-2.68, -11.225, 15.027], [-2.714, -5.613, 14.977], [-2.608, -1.879, 15.052], [-2.622, -9.35, 15.063], [-2.053, -7.397, 16.678], [-2.069, -3.825, 16.684], [-3.772, -0.037, 16.551], [-1.941, -8.66, 18.281], [-1.931, -5.597, 18.404], [-1.936, -2.542, 18.28], [-1.919, -11.214, 17.599], [-4.592, -8.347, 18.369], [-4.578, -5.588, 18.41], [-4.59, -2.825, 18.383], [-4.786, -11.154, 18.288], [-3.262, -9.847, 20.294], [-3.26, -7.03, 20.341], [-3.258, -4.159, 20.343], [-3.265, -1.333, 20.288], [-0.638, -9.851, 20.278], [-0.632, -7.023, 20.342], [-0.63, -4.167, 20.344], [-0.643, -1.343, 20.278], [-1.942, -8.4, 22.346], [-1.942, -5.595, 22.346], [-1.942, -2.79, 22.346], [-1.942, -11.206, 22.346], [-4.586, -8.4, 22.346], [-4.586, -5.595, 22.346], [-4.586, -2.79, 22.346], [-4.586, -11.206, 22.346], [-3.264, -9.803, 24.309], [-3.264, -6.998, 24.309], [-3.264, -4.193, 24.309], [-3.264, -1.387, 24.309], [-0.619, -9.803, 24.309], [-0.619, -6.998, 24.309], [-0.619, -4.193, 24.309], [-0.619, -1.387, 24.309]]}, "structure_relaxed_by_DFT": {"cell_angstrom": [[-5.29, 0.0, 0.0], [0.0, -11.221, 0.0], [0.0, 0.0, 29.809]], "elements": ["O", "O", "O", "Re", "Re", "Re", "O", "O", "O", "O", "O", "O", "O", "O", "O", "Re", "Re", "Re", "O", "O", "O", "O", "O", "O", "O", "O", "O", "Re", "Re", "Re", "O", "O", "O", "O", "O", "O", "O", "O", "O", "Re", "Re", "Re", "O", "O", "O", "O", "O", "O", "Pt", "Pt", "Pt", "Pt", "Pt", "Pt", "Pt", "Pt", "Pt", "Pt", "Pt", "Pt", "Pt", "Pt", "Pt", "Pt", "Pt", "Pt", "Pt", "Pt", "Pt", "Pt", "Pt", "Pt", "Pt", "Pt", "Pt", "Pt", "Pt", "Pt", "Pt", "Pt"], "positions_angstrom": [[-0.023, -7.48, 5.5], [-0.023, -3.739, 5.5], [-0.023, -11.22, 5.5], [-5.28, -7.484, 7.196], [-5.28, -3.743, 7.196], [-5.28, -0.003, 7.196], [-5.279, -5.611, 7.261], [-5.279, -1.871, 7.261], [-5.279, -9.351, 7.261], [-3.839, -7.48, 8.269], [-3.839, -3.74, 8.269], [-3.839, -11.221, 8.269], [-1.383, -7.48, 8.324], [-1.383, -3.74, 8.324], [-1.383, -11.221, 8.324], [-2.642, -7.48, 9.772], [-2.642, -3.74, 9.772], [-2.642, -11.221, 9.772], [-2.646, -5.61, 9.753], [-2.646, -1.87, 9.753], [-2.646, -9.35, 9.753], [-1.322, -7.481, 11.059], [-1.322, -3.74, 11.059], [-1.322, 0.0, 11.059], [-3.967, -7.481, 11.059], [-3.967, -3.74, 11.059], [-3.967, 0.0, 11.059], [0.006, -7.484, 12.355], [0.006, -3.736, 12.355], [-0.001, 0.001, 12.392], [-5.257, -5.61, 12.389], [-5.311, -1.868, 12.382], [-5.311, -9.352, 12.381], [-4.042, -7.551, 13.795], [-4.04, -3.666, 13.794], [-3.947, -11.22, 13.723], [-1.315, -7.441, 13.746], [-1.313, -3.778, 13.747], [-1.268, -11.219, 13.817], [-2.62, -7.47, 14.932], [-2.619, -3.746, 14.932], [-2.658, -11.218, 15.011], [-2.777, -5.608, 14.938], [-2.604, -1.884, 15.055], [-2.606, -9.332, 15.055], [-2.036, -7.322, 16.651], [-2.038, -3.891, 16.653], [-3.84, -0.002, 16.487], [-2.007, -8.664, 18.209], [-2.01, -5.601, 18.19], [-2.005, -2.54, 18.208], [-1.961, -11.214, 17.489], [-4.654, -8.389, 18.305], [-4.654, -5.6, 18.279], [-4.653, -2.81, 18.306], [-4.863, -11.204, 18.209], [-3.327, -9.866, 20.197], [-3.317, -7.021, 20.208], [-3.316, -4.178, 20.208], [-3.326, -1.331, 20.195], [-0.704, -9.846, 20.223], [-0.7, -7.01, 20.216], [-0.699, -4.189, 20.217], [-0.703, -1.354, 20.223], [-2.006, -8.404, 22.217], [-2.006, -5.599, 22.217], [-2.006, -2.794, 22.217], [-2.006, -11.21, 22.217], [-4.651, -8.404, 22.217], [-4.651, -5.599, 22.217], [-4.651, -2.794, 22.217], [-4.651, -11.21, 22.217], [-3.329, -9.807, 24.18], [-3.329, -7.002, 24.18], [-3.329, -4.196, 24.18], [-3.329, -1.391, 24.18], [-0.684, -9.807, 24.18], [-0.684, -7.002, 24.18], [-0.684, -4.196, 24.18], [-0.684, -1.391, 24.18]]}, "notes_on_the_results": {"warnings": ["The film wasn't laid on the reconstruction whose surface energy is given, but on a costlier one. On the lower one its height, its structure and any barrier could differ a good deal."], "why_null": "Values of work_of_adhesion_J_per_m2, work_to_part_J_per_m2, work_to_part_before_sides_relax_J_per_m2, work_to_part_by_PET_MAD_J_per_m2, given_back_as_sides_relax_J_per_m2 and contact_angle_degrees that aren't known to be sound are left out."}, "run_times": ["search of a film's placings with PET-MAD (80 atoms): 125 s on 16 vCPUs (AMD EPYC).", "r²SCAN+rVV10 relaxation of a slab, 5 runs (32 to 80 atoms): 37 to 486 s each on 16 vCPUs (AMD EPYC)."]}